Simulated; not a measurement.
{"formula": "UMn2", "space_group": "Fd-3m", "property": "orbital make-up of the electronic states", "method": {"name": "r²SCAN, with Löwdin's projections of the states", "program": "our DFT code", "known_error": "In our tests on 61 crystals, our DFT code and VASP agreed within 0.05 eV on a centre and 1 point on a share nine times in ten, but another choice of orbitals often changes a share by 10 to 60% of itself, and typically moves a centre by 0.1 eV, or by 0.3 for an early metal's d and 0.7 for a metal's p."}, "notes": ["Our DFT code projects the states on free atoms' orbitals, made orthogonal by Löwdin's method, and our own script averages over energy, so counts and shares are approximate.", "A shell's centre is the mean energy of the middle 80% of its filled states, over all its element's atoms, and its marks are the means around their 10% and 90% points. Its count includes its share of the bonds, so a formally empty shell has one too.", "Energies are from the Fermi level, and states are counted down to −12 eV, or −17 for U 6d. A shell may have gaps between its marks, so its centre is a mean and needn't be a level. Weight in a distant band can pull a mark far out, and the centre too.", "In reality the 5f states of U are much changed by spin–orbit coupling and by correlation, which are left out, so their figures are only a rough guide.", "Densities of states are of both spins, and are converged to about 5%, except beside narrow peaks and in dips. Those at the Fermi level are averaged over about 0.1 eV, so beside a steep edge they take in its tail.", "The rest of the states lies in shells that aren't named, such as most elements' outer s, or in no orbital, as between the atoms. Most metals' empty p shells aren't projected on, so their neighbours' counts and shares take in part of that weight.", "The d shell of U is wide enough to take in part of the neighbours' states, so its weight in the filled states and at the Fermi level can be too high.", "The remaining notes are on the crystal's structure and ground state.", "A partly filled 5f shell has several states in r²SCAN, and a calculation can end in one that is up to 0.1 eV per atom above the lowest, with another gap and another ranking of the magnetic orders. In our tests, r²SCAN's volumes for metals with moments on uranium ran from 4% too small to 7% too large.", "DFT can miss strong correlation in the 5f bands of uranium, so the real states at the Fermi level may be quite different.", "r²SCAN can give a metal moments that are too large, or that the real one lacks, and can choose the wrong order.", "r²SCAN's large moments on Mn made several metals' volumes over 5% too large in our tests."], "caution": "The crystal's structure or ground state is in some doubt; see the notes after the results.", "values": {"filled_shells": {"U 6d": {"electrons_per_atom": 3.2, "centre_eV": -2.49, "lower_mark_eV": -4.4, "upper_mark_eV": -0.7}, "U 5f": {"electrons_per_atom": 3.0, "centre_eV": -0.8, "lower_mark_eV": -2.1, "upper_mark_eV": -0.2}, "Mn 3d": {"electrons_per_atom": 5.7, "centre_eV": -2.22, "lower_mark_eV": -3.8, "upper_mark_eV": -0.7}}, "states_at_the_fermi_level_per_eV_per_atom": 1.01, "mean_states_per_eV_per_atom_in_ranges_from_the_fermi_level": {"−1.5 to 0 eV": 1.58, "−0.3 to 0 eV": 1.38, "0 to 0.3 eV": 1.1, "0 to 1.5 eV": 1.87}, "shares_at_the_fermi_level_percent": {"U 5f": 49, "Mn 3d": 31, "U 6d": 8, "the rest": 12}, "states_at_the_fermi_level_per_eV_per_atom_of_its_element": {"U 6d": 0.25, "U 5f": 1.49, "Mn 3d": 0.47}}, "structure": {"origin_choice": 2, "cell": {"a": 7.31}, "sites": [["U", "8a", 0.125, 0.125, 0.125], ["Mn", "16d", 0.5, 0.5, 0.5]], "relaxed_in": "r²SCAN", "starting_structure": "a measured one from the Crystallography Open Database"}, "ground_state": {"method": "r²SCAN", "program": "our DFT code", "energy_above_hull_meV_per_atom": 121, "magnetic_order": "ferrimagnetic"}, "notes_on_the_results": {"notes": ["Within 1.5 eV of the Fermi level the density of states, per eV and atom and averaged over about 0.1 eV, is highest (3.52) at +1.30 eV. Within 1.5 eV of the Fermi level it is lowest (0.84) at +0.50 eV.", "The remaining notes are on the crystal's structure and ground state.", "Its volume ends 8% larger than in the measured structure from which it began, which is beyond the usual error.", "The crystal's relaxation began in space group Imma with 6 atoms in the primitive cell, and ended within 0.03 Å of the higher symmetry of space group Fd-3m.", "The ground state's moments on uranium are the spins alone, without the orbital moments that spin–orbit coupling brings. The real moments on uranium, and their order, may be quite different, and in many such metals they vanish."]}, "run_times": {"this_property": ["Our DFT code, r²SCAN single point with density of states (6 atoms, 10×10×10 k-mesh, 18×18×18 k-mesh for the density of states, spin-polarised): 15 s on 16 vCPUs (AMD EPYC)."]}}